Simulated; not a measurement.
{"formula": "SrCa(CO3)2", "space_group": "Pmc2_1", "property": "point defect", "of": {"defect": "interstitial H"}, "method": {"name": "r²SCAN supercell at one k-point, searched from several starting structures in PBEsol, corrected for its size, and set against HSE06's band edges", "program": "VASP 6.6.1, with our DFT code for the band edges and the permittivity, and pydefect 0.10.1 for the correction", "known_error": "Hydrogen's levels were 0.07 eV from measured ones on average in eight semiconductors, though in wide gaps it came out deep where a shallow state is also seen; formation energies were 0.5 eV off for Schottky and Frenkel pairs, nearly all in halides, and a like calculation of neutral oxygen vacancies was 0.8 eV off."}, "notes": ["Charges from +1 to −1 were calculated, in a supercell of 80 atoms whose images lie 10.5 Å apart. There, at one mean-value k-point, away from Γ, VASP relaxed ten defect structures with PBEsol, and then, with r²SCAN, the best at each charge that the defect held. A relaxation stops, often at its first step in the second functional, once it is predicted to gain under 4 meV more in the first or 8 meV in the second, and that gain is counted. One that runs out of steps may have up to 50 meV left. The size correction (after Kumagai and Oba) uses a static permittivity of 6.3 to 9.4 by axis.", "Only its likeliest places were calculated, so a lower one may have been missed. Only the nearest neighbours are listed, so longer bonds may be left out. HSE06 often makes so wide a gap too narrow, by a few tenths of an eV or, in the widest, by over 2 eV, so levels may lie further from one edge or both than is given, and one just inside the true gap may be missed. The edges' error also passes into the formation energies of charged states, and of those with a shallow or localised carrier.", "The remaining notes are on the crystal's structure and ground state.", "The gap in r²SCAN is typically 20 to 30% too narrow, by our tests."], "caution": "Some of these results are doubtful; see the notes after them.", "values": {"host_band_gap_eV": 6.79, "stable_charges": [1, -1], "transition_levels": [{"charges": "+1/-1", "above_valence_band_eV": 3.33, "below_conduction_band_eV": 3.46}], "formation_energy_with_fermi_level_at_valence_band_top_eV": {"+1": -1.34, "-1": 5.32}, "formation_energy_with_fermi_level_in_mid_gap_eV": 1.93, "growth_for_these_energies": {"favours_the_defect": "most", "chemical_potentials_from_elements_at_0_K_eV": {"H": -0.71}, "in_equilibrium_with": ["H₂ gas at 1000 K and 1 bar"]}}, "structure": {"cell": {"a": 5.246, "b": 6.393, "c": 7.343}, "sites": [["Sr", "2a", 0, 0.1115, 0], ["Ca", "2b", 0.5, 0.4823, 0.2947], ["C", "2a", 0, 0.4139, 0.5835], ["C", "2b", 0.5, 0.0383, 0.3222], ["O", "2a", 0, 0.2436, 0.6702], ["O", "2b", 0.5, 0.1504, 0.881], ["O", "4c", 0.211, 0.4923, 0.041], ["O", "4c", 0.2884, 0.1372, 0.2967]], "relaxed_in": "r²SCAN", "starting_structure": "a calculated one from the Materials Project"}, "ground_state": {"method": "r²SCAN", "program": "our DFT code", "energy_above_hull_meV_per_atom": 3, "magnetic_order": "none"}, "notes_on_the_results": {"notes": ["Aligned by the mean electrostatic potential, HSE06's valence-band top lies 0.88 eV below r²SCAN's, and its conduction-band bottom 0.43 eV above r²SCAN's, whose gap is 5.48 eV with the supercell's settings. Unless it is said below, a deep level stays put while those edges move, so its depth changes by that edge's shift.", "The level (+1/−1) takes more than one electron at once (negative U), and there the charge 0 lies 0.87 eV higher with its hole self-trapped (and its self-interaction taken out).", "At a charge of +1, it has 2 O at 1.14 to 1.30 Å, and one O atom has moved 0.7 Å towards it. At a charge of −1, it has 1 C at 1.13 Å.", "These further numbers aren't settled. The distortion that traps the hole costs 1.64 eV, so that its light would peak at 2.68 eV.", "With the Fermi level at the valence-band top, the formation energy is 2.86 eV at a charge of 0. By these runs that charge is never stable.", "H₂ is taken as no richer than at 1000 K and 1 bar, and all else is at 0 K. Steam and hydrogen's other gaseous compounds are counted only as solids at 0 K, so in a crystal that hydrogen reduces easily the true formation energy is higher. With the Fermi level less than 1.34 eV above the valence-band top, or less than 1.47 eV below the conduction-band bottom, its energy is below zero, so it would form until it had pushed the Fermi level back."]}, "run_times": {"this_property": ["Our DFT code, r²SCAN single point (20 atoms, 54 k-points): 20 s on 4 vCPUs (AMD EPYC).", "Our DFT code, HSE06 single point with band energies (20 atoms, 24 k-points, bands at 2 k-points): 55 s on 16 vCPUs (AMD EPYC).", "Our DFT code, r²SCAN single point with band energies (20 atoms, 72 k-points, bands at 4 k-points): 20 s on 4 vCPUs (AMD EPYC).", "Our DFT code, r²SCAN DFPT Γ-point phonons, permittivity and Born charges with their ground state (20 atoms, 54 k-points, further k-points of its own for the field's response): 51 s on 16 vCPUs (AMD EPYC).", "pydefect, finite-size charge corrections, 19 runs: 2 to 4 s each on 4 vCPUs (AMD EPYC), summing to 49 s.", "Its runs, timed or not, include those on the perfect crystal, and any on an element, but not those behind its hull of competing phases."]}}